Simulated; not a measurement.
{"formula": "K2PtTe2", "space_group": "Immm", "property": "band gap", "method": {"name": "HSE06, without phonons or spin–orbit coupling, but for the values that name the coupling", "program": "dft", "known_error": "In our tests on nine compounds of Pd, Pt or Ir without moments, none an oxide, fluoride or chloride, HSE06 missed the measured gap by 0.3 eV on average, either way."}, "notes": ["HSE06's band edges were sought on its k-mesh, at points where the ground state's bands lie at or near their edges, and where its own levels pointed to a narrower gap. So a place that symmetry doesn't fix is usually taken from those bands, and is only rough.", "The change that spin–orbit coupling makes to the gap is from HSE06 made self-consistent with it.", "Coordinates of k are in the reciprocal axes of the conventional cell.", "The remaining notes are on the crystal's structure and ground state.", "A crystal with this formula and space group has been made, but this one began from another, predicted structure, and needn't have the same arrangement of atoms."], "values": {"band_gap_eV": 1.47, "gap_type": "indirect", "valence_top_at": "zone-boundary point k = (0, 0, 1)", "conduction_bottom_at": "near k = (0.26, 0.01, 1)", "least_direct_gap_eV": 1.99, "least_direct_gap_at": "near k = (0.22, 0, 1)", "band_gap_with_spin_orbit_eV": 1.45, "least_direct_gap_with_spin_orbit_eV": 1.88}, "structure": {"cell": {"a": 4.039, "b": 5.704, "c": 14.586}, "sites": [["K", "4i", 0, 0, 0.3615], ["Pt", "2b", 0, 0.5, 0.5], ["Te", "4i", 0, 0, 0.1179]], "relaxed_in": "r²SCAN+rVV10", "starting_structure": "a calculated one from the Alexandria database"}, "ground_state": {"method": "r²SCAN+rVV10", "program": "dft", "energy_above_hull_meV_per_atom": 24, "band_gap_eV": 0.86, "band_gap_with_spin_orbit_eV": 0.84, "magnetic_order": "none"}, "notes_on_the_results": {"notes": ["The remaining notes are on the crystal's structure and ground state.", "The crystal lies 24 meV per atom above another structure of this formula, one from the Materials Project in space group Immm too but with its atoms arranged differently."]}, "run_times": {"this_property": ["HSE06 single point with band energies, 2 runs (5 atoms): 10 s (32 k-points, bands at 2 k-points) and 26 s (135 k-points, bands at 8 k-points) on 16 vCPUs (Intel Xeon).", "HSE06+SOC single point with band energies (5 atoms, 32 k-points, bands at 2 k-points): 44 s on 16 vCPUs (Intel Xeon).", "Together these used 21 vCPU-minutes."]}}